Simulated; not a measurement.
{"step": "Ta(Cp)* + H* → Ta* + CpH*", "abbreviations": {"CpH": "cyclopentadiene, C5H6", "Cp": "cyclopentadienyl, C5H5"}, "face": "ε-TaN(10-11)", "about": "Part of a network of reactions for the thermal atomic layer deposition of TaN on itself. The slab was cut from the crystal at rev-vdW-DF2's lattice (a = 5.210, c = 2.913 Å), and is 9.2 Å thick, with its lowest 58% of atoms held and N outermost. In rev-vdW-DF2 it had the lowest surface energy of 12 endings with the film's own formula, of 4 low-index faces that aren't polar, each in its smallest cell. In rev-vdW-DF2's tests of this slab with Cl, CO and an adatom, a finer k-mesh than the energies' moved an energy of adsorption by up to 0.02 eV (0.7%), a wider cell (where the site was the same) by 0.006 eV (0.3%), and more held layers by 0.03 eV (1.1%), where the percentages are of those energies' mean size. Vibrations are taken on a rigid slab, so by the reduced mass the stretch of a bond to one of its N, other than H's, can be a quarter or more too low. The film is taken to be this form of the crystal, though it may grow in another, or be amorphous.", "method": "Plane-wave PAW DFT in our DFT code. rev-vdW-DF2 made the structures and vibrations, from starts that learned potentials proposed, and r²SCAN+rVV10, optB88-vdW and RPBE are single points on those structures. optB88-vdW is close kin to rev-vdW-DF2, so their agreement shows little, and RPBE has no dispersion, so it binds large fragments too weakly. A star marks what is adsorbed. Each fragment is alone in its cell on a clean face, where a film that grows is crowded and rough. Energies are electronic, with no zero-point energy unless they say so. The slab is Ta48N48, with its lowest 56 atoms held, in a cell of 1.12 nm² by 27.5 Å, with a dipole correction. Its k-mesh is 2×2 shifted for structures and 3×3 shifted for energies, which are extrapolated from a Gaussian smearing of 0.2 eV. Each energy had a search for lower electronic states. rev-vdW-DF2's also tested for a magnet, and the other methods have spin only where it found one. Wavenumbers are with the slab held still, so by the reduced mass the stretch of a bond to one of its atoms is too low, by up to about half where that atom is much the lighter. Reactants and products are each at their lowest found, and apart, from runs that aren't among those timed here. Atoms count as bonded within 1.22 times the sum of their covalent radii plus 0.1 Å, and hollows of different stacking aren't told apart.", "search": "The learned potential PET-MAD began 64 scans, and refined the lowest. Another learned potential climbed from 32 copies of the lowest tops. DFT tried 2 of the lowest paths, and a lower one may exist. Moves between sites and conformers are taken to be faster than the step. One calculator jumped between all these structures, which is the likely cause of any warning on its trajectory's energy.", "known_errors": ["Against 15 barriers of small molecules on Ru, Rh, Ir and NiAl, derived from measurements (three are those of functionals that match molecular beams, one of them RPBE), the mean absolute error was 0.41 eV (46% of the mean size) in rev-vdW-DF2, 0.50 (55%) in r²SCAN+rVV10, 0.35 (39%) in optB88-vdW and 0.16 (18%) in RPBE. On average rev-vdW-DF2 put the 7 from the gas 0.56 eV (77%) too low, the 5 splittings on the surface 0.29 eV (31%) too low and the 3 recombinations 0.28 eV (22%) too high. In rev-vdW-DF2, 29 differences between them of over 0.2 eV (0.87 on average) were 58% off, and 86% had the right sign. So rev-vdW-DF2 missed our pass mark (0.2 eV and 25%, with differences under 50% off and 85% right in sign). RPBE met it. Trends between faces are barely tested. No measured case had a halogen, a precursor or a large ligand, or was on Mo or a silicide.", "In all 26 whole reactions that were checked against tabulated enthalpies (of metal halides, carbonyls and RuO₄), all four methods put the way from the gaseous precursor to the film too far uphill, by a mean 1.6 to 1.9 eV a molecule (47% to 57% of the mean size). Their spread doesn't show this error, and how it's shared among the steps is unknown.", "A random 162 steps were searched again on PET-MAD alone, about three times as hard and from another seed. In rev-vdW-DF2 its top was over 0.1 eV lower (about 14% of a typical barrier) in 24, and that much higher in 11. Only 10 of the lower ones were converged saddles that lead to the products, and those were at most 0.5 eV lower.", "As a test of the program alone, VASP made r²SCAN+rVV10 single points on the same structures for 1099 steps of smaller fragments without spin. Its barriers differed from our DFT code's by a mean 0.004 eV (0.6% of their mean size), and by at most 0.03."], "outcome": "On the lowest proposed path DFT couldn't converge this step's saddle, so the barrier is only an estimate, which may be too high or too low. The top is no stationary point: DFT relaxed it with its reacting coordinates held where PET-MAD's path was highest, and with springs on any other bond within the adsorbate that was about to part. Its distances from the slab were held too, as a first relaxation slid away from that point or was otherwise unsound. ", "reaction_energy_eV": {"rev-vdW-DF2": 1.95, "r²SCAN+rVV10": 2.02, "optB88-vdW": 1.96, "RPBE": 2.41, "range": "0.46 eV, 22% of their mean size (0.07 eV without RPBE)", "signs": "agree"}, "in_rev-vdW-DF2": {"apart": {"Ta(Cp)*": "Ta to 2 N and 4 Ta; C to 1 Ta", "H*": "H to 2 Ta", "Ta*": "Ta to 2 N and 4 Ta", "CpH*": "C to 2 Ta; C to 3 Ta; H to 1 Ta; C to 1 Ta (×2)"}, "at_the_top": {"bonds_to_the_slab_Å": {"Ta1–N(s)": [1.95, 2.0], "Ta1–Ta(s)": [2.73, 2.84, 3.12, 3.17]}, "own_bonds_Å": {"C2–C4": 1.49, "C4–C6": 1.36, "C6–C8": 1.46, "C2–C10": 1.5, "C8–C10": 1.37}, "bader_charge_e": 0.84, "bader_charges_e": {"Ta1": 0.95, "C2": -0.01, "C4": -0.08, "C6": -0.06, "C8": -0.1, "C10": -0.06}, "work_function_eV": {"clean": 4.28, "with_it": 3.49}, "d_band_centre_of_the_bonded_atoms_when_clean_eV": 0.95, "largest_move_of_a_slab_atom_Å": 0.23, "wavenumbers_cm-1": "91i 51i 40 73 80 106 124 137 198 257 503 592 668 788 795 841 873 895 899 948 999 1058 1070 1083 1208 1275 1281 1355 1440 1527 2650 2937 3022 3091 3119 3135", "structure_Å": "Ta1 0.00 0.00 0.87; C2 2.81 -2.43 2.29; H3 3.67 -3.04 2.62; C4 1.59 -3.24 2.05; H5 1.53 -4.17 1.47; C6 0.57 -2.80 2.84; H7 -0.43 -3.24 2.90; C8 1.07 -1.71 3.67; H9 0.48 -1.19 4.43; C10 2.37 -1.45 3.34; H11 3.01 -0.68 3.76; H12 3.18 -1.93 1.36; Ta(s) -1.67 0.07 -1.29; Ta(s) 0.28 2.66 -0.84; Ta(s) 0.34 -2.59 -0.83; N(s) 0.40 0.60 -0.95; Ta(s) 2.49 -0.04 -0.48; N(s) -1.17 -1.48 0.20"}}, "run_times": ["a search for a fragment's poses with the learned potential PET-MAD (107 atoms): 915 s on 16 vCPUs (Intel Xeon).", "a search for a step's saddles with the learned potential PET-MAD (108 atoms): 7,481 s on 16 vCPUs (Intel Xeon).", "rev-vdW-DF2 search for a saddle and its ends in our DFT code, with the learned potential PET-MAD choosing the steps (108 atoms): 9,600 s on 16 vCPUs (Intel Xeon).", "rev-vdW-DF2 relaxation of a slab in our DFT code (96 atoms): 72 s on 16 vCPUs (AMD EPYC).", "rev-vdW-DF2 single point on a slab in our DFT code, with a search for lower electronic states, 3 runs (96 to 108 atoms): 88 to 706 s each on 16 vCPUs (AMD EPYC, Intel Xeon).", "r²SCAN+rVV10 single point on a slab in our DFT code, with a search for lower electronic states, 2 runs (96 to 108 atoms): 280 to 359 s each on 16 vCPUs (AMD EPYC).", "optB88-vdW single point on a slab in our DFT code, with a search for lower electronic states, 2 runs (96 to 108 atoms): 127 to 165 s each on 16 vCPUs (AMD EPYC, Intel Xeon).", "RPBE single point on a slab in our DFT code, with a search for lower electronic states, 2 runs (96 to 108 atoms): 90 to 103 s each on 16 vCPUs (AMD EPYC, Intel Xeon).", "searches for saddles and their ends with a learned potential, and not DFT (108 atoms): 25 s on one shared H100.", "rev-vdW-DF2 relaxation of a held top in our DFT code, with the learned potential PET-MAD choosing the steps (108 atoms): 202 s on 16 vCPUs (AMD EPYC).", "rev-vdW-DF2 force constants of an adsorbate by finite differences in our DFT code, 2 runs (108 atoms): 2,013 to 3,806 s each on 16 vCPUs (AMD EPYC, Intel Xeon)."]}